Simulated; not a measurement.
{"formula": "Am2PoO2", "space_group": "I4/mmm", "property": "band gap", "method": {"name": "HSE06, without phonons or spin–orbit coupling", "program": "our DFT code", "known_error": "We have no test on such magnets, and in our tests on four magnetic dioxides of actinides HSE06 missed the measured gap by 0.3 eV on average."}, "notes": ["The least direct gap is taken within one spin.", "With americium this gap may depend on the code: in our one test, of its diiodide, VASP's was 0.4 eV narrower than our DFT code's.", "Spin–orbit coupling, which is left out, may narrow or close this gap.", "In our tests on 27 insulators with polonium, it took 0.7 eV off the gap in the median, and up to 1.5.", "HSE06's band edges were sought on its k-mesh, at points where the ground state's bands lie at or near their edges, and where its own levels pointed to a narrower gap. So a place that symmetry doesn't fix is usually taken from those bands, and is only rough.", "HSE06 with spin–orbit coupling isn't set up here for magnets.", "Coordinates of k are in the reciprocal axes of the conventional cell.", "The remaining notes are on the crystal's structure and ground state.", "Nearly all the compounds of Am and Po from which the hull is built are copies of like elements' compounds, so a missing competing phase is likelier than usual.", "A partly filled 5f shell has several states in r²SCAN, and a calculation can end in one that is up to 0.1 eV per atom above the lowest, with another gap and another ranking of the magnetic orders. In our tests, r²SCAN's volumes for metals with moments on americium ran from 4 to 15% too large. In our tests against measurement, r²SCAN bound trivalent americium too weakly, by about 0.8 eV for each Am atom, and tetravalent by 0.4. So it can make americium divalent where it really isn't.", "The ground state's moments on americium are the spins alone, without the orbital moments that spin–orbit coupling brings. In trivalent americium, the usual kind, the orbital moment cancels the spin, so americium may really have no moment.", "DFT can miss strong correlation in the 5f bands of americium, so the real states at the Fermi level may be quite different.", "Without a U, r²SCAN can turn an insulating oxide or halide with moments into a metal.", "r²SCAN can give a metal moments that are too large, or that the real one lacks, and can choose the wrong order."], "caution": "The crystal's structure or ground state is in some doubt; see the notes after the results.", "structure": {"cell": {"a": 4.01, "c": 13.328}, "sites": [["Am", "4e", 0, 0, 0.3381], ["Po", "2a", 0, 0, 0], ["O", "4d", 0, 0.5, 0.25]], "relaxed_in": "r²SCAN", "starting_structure": "a guess, made by putting other elements into another crystal's structure, with its cell estimated from like compounds, by learned potentials and a fit to DFT's volumes"}, "values": {"band_gap_eV": 0.22, "gap_type": "indirect", "valence_top_at": "near k = (0.43, 0, 0)", "conduction_bottom_at": "zone-boundary point k = (0, 0, 1)", "least_direct_gap_eV": 0.66, "least_direct_gap_at": "Γ", "band_gap_with_spin_orbit_eV": null}, "ground_state": {"method": "r²SCAN", "program": "our DFT code", "energy_above_hull_meV_per_atom": 0, "band_gap_eV": 0.0, "band_gap_with_spin_orbit_eV": 0.0, "magnetic_order": "ferromagnetic"}, "notes_on_the_results": {"notes": ["Both edges belong to the majority spin.", "The remaining notes are on the crystal's structure and ground state.", "Spin–orbit coupling takes the ground state's density of states at the Fermi level from 0.61 to 1.01 per eV per atom. So large a change may come from a sharp peak, and is then unreliable."]}, "run_times": {"this_property": ["Our DFT code, HSE06 single point with band energies, 9 runs (5 atoms, 147 k-points, spin-polarised): from 1.8 min (bands at 5 k-points) to 5.6 min (bands at 6 k-points) on 16 vCPUs, summing to 27 min.", "Our DFT code, PBEsol+U single point, 2 runs (5 atoms, 32 k-points, spin-polarised): 4 to 7 s each on 4 vCPUs (Intel Xeon).", "Our DFT code, PBEsol+U search for the lowest filling of the orbitals (5 atoms, 32 k-points, spin-polarised, light settings): 17 s on 4 vCPUs (Intel Xeon).", "Together these used 7.3 vCPU-hours."]}}